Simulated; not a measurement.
{"material": "amorphous Ga₂Zn₂O₅ on monolayer MoS₂", "family": "amorphous insulators on monolayer channels", "design": {"channel": "MoS2", "host": "Ga", "guest": "Zn", "share": 0.5, "nitrogen": 0}, "what": "one periodic stack of amorphous Ga₂Zn₂O₅ and monolayer MoS₂, with two interfaces", "formula": "Ga32Mo12Zn32H8O84S24", "method": "A stack is periodic, with one perfect trigonal prismatic sheet of 12 formula units between the two faces of a film of the insulator. The film was melted and quenched alone by the learned potential PET-MAD, with every mass set to 25 u, and four hydrogens on each face, which extra anions balance (two H₂O in an oxide). Restraints kept it within 21 Å, the anions apart, and each hydrogen on an anion near its face. That potential, with D3's dispersion, laid the sheet on the film and set the stack's height. Then r²SCAN+rVV10 relaxed its atoms for up to about eight steps at Γ, and r²SCAN at one other k-point lined up the sheet and the film's middle by the potentials at their atoms. The insulator's edges are medians over 6 cells of the glass alone, which PET-MAD quenched and r²SCAN relaxed. They are from PBE0 with 1/ε∞ of exact exchange, in one snapshot of PET-MAD's zero-point and 300 K vibrations. The sheet is cut from the 2H crystal, as r²SCAN+rVV10 relaxes that. Its edges are the free sheet's in HSE06, each moved as spin–orbit coupling moves r²SCAN's. The code is our DFT code, but for the crystal, the spin–orbit shifts and the glass's ε∞, which are VASP's.", "check_against_measurements": {"summary": "This method failed its check, against 20 barriers for holes by photoemission on MoS₂ and WS₂ of one or more layers. A change of insulator was 1.31 eV off (root mean square), where 0.5 was allowed and predicting no change gives 1.28. The values were 1.0 eV off, and the worst, one each of TiO₂ and ZnO, 2.5 eV. Three changes of channel on silica were 0.95 eV off, against 0.57. Six conduction edges by internal photoemission were from 0.4 eV too low to 1.4 eV too high. These figures are from before hydrogen was tethered to the anions in the melt. The channel's gap, which the barrier for electrons subtracts, is unchecked, as are the density, the permittivity and the bonds.", "properties": {}}, "caveats": ["The barriers rest on the dipoles of the film's faces, which the potential and the assumed amount of hydrogen set, and the standard errors leave that out. The potential feels no long-range field, and nothing keeps a film unpolarised. So a stack's barriers are for the film's middle, between faces whose own can differ by 2 eV. An insulator that is grown on a sheet may meet it quite differently, and its screening of the sheet's gap isn't included.", "A stack has a gap if r²SCAN gives it over 0.3 eV at its one k-point. The others are averaged in, and the mean is unsound if they are the majority.", "By our own rule, a cell is partly crystallised if its cations' strongest Bragg peak is over half a perfect crystal's. Glassy ones have 0.15 to 0.4 of it, and some lie between.", "The hybrid's gaps of these glasses can miss those of real films by about 2 eV either way. Silica's is 9.9 eV against a measured 8.9 (Afanas'ev and Stesmans, 2000).", "The quick quench leaves defects in some films, such as molecules of water, or silicon with under four anions."], "against_photoemission": "This very pair wasn't compared. In the check's ZnO on multilayer MoS₂, the barrier for holes is 2.50 eV below one group's measured value. This design may miss by another amount.", "this_stack": {"electron_barrier_ev": 0.188, "hole_barrier_ev": 1.581, "r2scan_gap_at_one_k_point_ev": 1.723}, "mean_of_all_stacks": {"electron_barrier_ev": 0.514, "hole_barrier_ev": 1.256, "percent_with_a_gap": 100.0}, "partly_crystallised": false, "strongest_bragg_peak_of_the_cations": 0.216, "closest_pair_across_without_hydrogen": {"atoms": "S–Zn", "angstrom": 2.55}, "hydrogens_on_no_anion": 0, "oxygens_with_two_or_more_hydrogens": 2, "quench_ps": 15.9, "structure_from_learned_potential": {"lattice_angstrom": [[11.0, 0.0, 0.0], [-5.5, 9.526, 0.0], [0.0, 0.0, 27.969]], "sites_fractional": [["Mo", 0.1558, 0.6615, 0.0578], ["S", 0.8233, 0.3298, 0.002], ["S", 0.8231, 0.3272, 0.1134], ["Mo", 0.3234, 0.9944, 0.0575], ["S", 0.989, 0.6617, 0.0027], ["S", 0.9902, 0.6624, 0.1137], ["Mo", 0.1537, 0.1597, 0.0571], ["S", 0.823, 0.8277, 0.0028], ["S", 0.8238, 0.8301, 0.1137], ["Mo", 0.3217, 0.4965, 0.0577], ["S", 0.9883, 0.1613, 0.0016], ["S", 0.9889, 0.1619, 0.1129], ["Mo", 0.4902, 0.8294, 0.0579], ["S", 0.1557, 0.4958, 0.0019], ["S", 0.1548, 0.4944, 0.113], ["Mo", 0.491, 0.3276, 0.0582], ["S", 0.1553, 0.9933, 0.0019], ["S", 0.1571, 0.9961, 0.1133], ["Mo", 0.6564, 0.6624, 0.0588], ["S", 0.3236, 0.3289, 0.0024], ["S", 0.3207, 0.3276, 0.1116], ["Mo", 0.8223, 0.995, 0.0576], ["S", 0.4899, 0.6627, 0.003], ["S", 0.4888, 0.6627, 0.1137], ["Mo", 0.6575, 0.1609, 0.0571], ["S", 0.3232, 0.8278, 0.0021], ["S", 0.3232, 0.8285, 0.1134], ["Mo", 0.8233, 0.495, 0.0585], ["S", 0.4906, 0.1621, 0.0019], ["S", 0.492, 0.1601, 0.1126], ["Mo", 0.9897, 0.8283, 0.0582], ["S", 0.6566, 0.4962, 0.0037], ["S", 0.6555, 0.4944, 0.1144], ["Mo", 0.9891, 0.3284, 0.0573], ["S", 0.656, 0.9941, 0.0019], ["S", 0.6566, 0.9958, 0.1134], ["Zn", 0.2327, 0.6814, 0.5291], ["Zn", 0.4982, 0.9052, 0.8029], ["O", 0.7976, 0.3573, 0.549], ["Ga", 0.6603, 0.6157, 0.4914], ["O", 0.5314, 0.7942, 0.2593], ["O", 0.0601, 0.4008, 0.6629], ["O", 0.8971, 0.0517, 0.4801], ["O", 0.2052, 0.01, 0.4789], ["O", 0.2666, 0.5061, 0.295], ["O", 0.7782, 0.7861, 0.8115], ["Ga", 0.1338, 0.5371, 0.7228], ["Ga", 0.7728, 0.4719, 0.5929], ["O", 0.0473, 0.4742, 0.387], ["Zn", 0.1456, 0.1027, 0.7146], ["Ga", 0.3363, 0.1694, 0.5072], ["O", 0.6881, 0.0086, 0.7871], ["Zn", 0.4257, 0.4179, 0.5717], ["Zn", 0.1424, 0.6212, 0.4331], ["Ga", 0.8629, 0.3464, 0.6829], ["O", 0.0528, 0.5941, 0.4943], ["O", 0.9493, 0.8354, 0.6343], ["Ga", 0.1456, 0.265, 0.7994], ["O", 0.4744, 0.7631, 0.8489], ["Zn", 0.9158, 0.6404, 0.5012], ["Zn", 0.5299, 0.1641, 0.3533], ["Zn", 0.2328, 0.9807, 0.4123], ["Ga", 0.0683, 0.172, 0.393], ["O", 0.7895, 0.1408, 0.6818], ["Ga", 0.5495, 0.6345, 0.3791], ["O", 0.4677, 0.9213, 0.7044], ["Ga", 0.7625, 0.4502, 0.8449], ["O", 0.5847, 0.4011, 0.6078], ["O", 0.9413, 0.1865, 0.5952], ["Zn", 0.4807, 0.3074, 0.7854], ["O", 0.2049, 0.8783, 0.6091], ["O", 0.7489, 0.6333, 0.7121], ["Ga", 0.3555, 0.4462, 0.7347], ["Zn", 0.5511, 0.7609, 0.5741], ["O", 0.8735, 0.6493, 0.5693], ["O", 0.5097, 0.6404, 0.7541], ["Zn", 0.0023, 0.9497, 0.4747], ["O", 0.6518, 0.4806, 0.8025], ["Zn", 0.6322, 0.4387, 0.6857], ["Zn", 0.4903, 0.9406, 0.2722], ["O", 0.9574, 0.5525, 0.8401], ["O", 0.7372, 0.2887, 0.3473], ["O", 0.1746, 0.5587, 0.7894], ["Ga", 0.9605, 0.9099, 0.7975], ["Zn", 0.7852, 0.0076, 0.7334], ["Ga", 0.423, 0.6041, 0.2551], ["Zn", 0.4824, 0.993, 0.4928], ["O", 0.9387, 0.9517, 0.7327], ["O", 0.4913, 0.4608, 0.353], ["Ga", 0.2528, 0.0152, 0.8009], ["Zn", 0.3016, 0.308, 0.2043], ["O", 0.1549, 0.2076, 0.3315], ["O", 0.3118, 0.8604, 0.789], ["O", 0.5887, 0.6676, 0.4425], ["O", 0.113, 0.0874, 0.8103], ["O", 0.4283, 0.8325, 0.5319], ["O", 0.1372, 0.5859, 0.5873], ["Zn", 0.5074, 0.2017, 0.5978], ["O", 0.4913, 0.9765, 0.3399], ["Zn", 0.6189, 0.4633, 0.3036], ["O", 0.3073, 0.5648, 0.6973], ["Zn", 0.7599, 0.0618, 0.4421], ["Ga", 0.8757, 0.3152, 0.3904], ["O", 0.4137, 0.1523, 0.8236], ["O", 0.3205, 0.4951, 0.2055], ["O", 0.5479, 0.0628, 0.616], ["O", 0.6898, 0.4534, 0.9035], ["Ga", 0.8394, 0.809, 0.6858], ["O", 0.105, 0.5709, 0.2278], ["O", 0.5917, 0.5881, 0.257], ["O", 0.7699, 0.9978, 0.8861], ["O", 0.8764, 0.4997, 0.6469], ["O", 0.9456, 0.4261, 0.7405], ["O", 0.2523, 0.0167, 0.7311], ["O", 0.2562, 0.8169, 0.4125], ["Zn", 0.7047, 0.8288, 0.2828], ["O", 0.1657, 0.2839, 0.732], ["Ga", 0.5964, 0.095, 0.6812], ["O", 0.4583, 0.2483, 0.3012], ["O", 0.9516, 0.2946, 0.2804], ["Zn", 0.0448, 0.6945, 0.6331], ["Ga", 0.3457, 0.2723, 0.3471], ["O", 0.4602, 0.365, 0.7207], ["Ga", 0.2515, 0.5582, 0.6305], ["O", 0.2937, 0.8489, 0.2419], ["Zn", 0.1281, 0.704, 0.8148], ["O", 0.0323, 0.9995, 0.5535], ["Ga", 0.8697, 0.8199, 0.5707], ["Ga", 0.1392, 0.4274, 0.2428], ["Ga", 0.4242, 0.8488, 0.3867], ["O", 0.7718, 0.2514, 0.4475], ["O", 0.0375, 0.9875, 0.4016], ["O", 0.2729, 0.4112, 0.6083], ["O", 0.7162, 0.4047, 0.259], ["O", 0.0817, 0.8491, 0.8127], ["Ga", 0.6989, 0.3206, 0.4911], ["O", 0.8465, 0.7725, 0.498], ["Ga", 0.2842, 0.8704, 0.7228], ["O", 0.0813, 0.3207, 0.5155], ["O", 0.3735, 0.1602, 0.3897], ["Ga", 0.5367, 0.2437, 0.2414], ["O", 0.7044, 0.8649, 0.6787], ["O", 0.3273, 0.1627, 0.5741], ["Zn", 0.0014, 0.4265, 0.5448], ["O", 0.7469, 0.8894, 0.576], ["O", 0.6409, 0.6571, 0.9064], ["Ga", 0.1024, 0.2715, 0.6349], ["O", 0.4172, 0.2335, 0.1977], ["O", 0.6638, 0.2808, 0.6913], ["O", 0.6192, 0.1334, 0.2519], ["Zn", 0.3795, 0.8816, 0.6061], ["Ga", 0.9614, 0.4072, 0.8065], ["O", 0.9987, 0.2697, 0.8259], ["Zn", 0.7904, 0.1342, 0.8393], ["O", 0.213, 0.3413, 0.4135], ["O", 0.362, 0.3467, 0.5025], ["O", 0.5142, 0.1752, 0.5035], ["Zn", 0.4776, 0.7342, 0.4738], ["Zn", 0.362, 0.5975, 0.8164], ["Ga", 0.0136, 0.1596, 0.2827], ["Ga", 0.7801, 0.2855, 0.2827], ["O", 0.8937, 0.1526, 0.3856], ["Ga", 0.2393, 0.3989, 0.4774], ["O", 0.4039, 0.6738, 0.3757], ["Zn", 0.2211, 0.4917, 0.3615], ["Ga", 0.1591, 0.0179, 0.6031], ["O", 0.1556, 0.7039, 0.6947], ["O", 0.7199, 0.4916, 0.4769], ["O", 0.768, 0.2928, 0.8272], ["O", 0.893, 0.975, 0.2939], ["Zn", 0.8876, 0.8962, 0.3586], ["O", 0.3296, 0.4103, 0.805], ["Ga", 0.6696, 0.6341, 0.7713], ["O", 0.5495, 0.6055, 0.5418], ["O", 0.131, 0.1254, 0.6474], ["O", 0.7106, 0.7442, 0.3449], ["O", 0.5544, 0.9254, 0.4405], ["Zn", 0.6624, 0.8081, 0.8611], ["Zn", 0.7842, 0.0215, 0.6271], ["O", 0.2858, 0.5854, 0.4752], ["Zn", 0.5016, 0.7527, 0.6959], ["Ga", 0.9732, 0.1341, 0.5368], ["O", 0.1141, 0.2451, 0.2287], ["O", 0.4209, 0.7328, 0.6242], ["H", 0.0515, 0.5559, 0.199], ["H", 0.2281, 0.7459, 0.237], ["H", 0.6139, 0.5706, 0.2252], ["H", 0.2789, 0.8962, 0.2155], ["H", 0.6041, 0.3651, 0.9078], ["H", 0.5636, 0.6291, 0.9282], ["H", 0.8406, 0.0243, 0.9102], ["H", 0.6587, 0.5749, 0.9035]]}, "structure_after_r2scan": {"lattice_angstrom": [[11.0, 0.0, 0.0], [-5.5, 9.526, 0.0], [0.0, 0.0, 27.969]], "sites_fractional": [["Mo", 0.1375, 0.6587, 0.0569], ["S", 0.8051, 0.3273, 0.0006], ["S", 0.8046, 0.3248, 0.1126], ["Mo", 0.305, 0.9927, 0.0562], ["S", 0.9705, 0.6586, 0.0012], ["S", 0.9715, 0.659, 0.113], ["Mo", 0.1366, 0.1579, 0.0563], ["S", 0.8044, 0.8251, 0.0013], ["S", 0.8049, 0.8265, 0.1131], ["Mo", 0.3042, 0.4934, 0.0569], ["S", 0.9704, 0.1585, 0.0005], ["S", 0.9707, 0.159, 0.1123], ["Mo", 0.4716, 0.8264, 0.0567], ["S", 0.1382, 0.4931, 0.0007], ["S", 0.1372, 0.4918, 0.1126], ["Mo", 0.4718, 0.3251, 0.0572], ["S", 0.1369, 0.9915, 0.0006], ["S", 0.1389, 0.9931, 0.1125], ["Mo", 0.6378, 0.6593, 0.0575], ["S", 0.3051, 0.3262, 0.0011], ["S", 0.3029, 0.3248, 0.1114], ["Mo", 0.8042, 0.9923, 0.0567], ["S", 0.4715, 0.6594, 0.0013], ["S", 0.4711, 0.6602, 0.1128], ["Mo", 0.6384, 0.1588, 0.0561], ["S", 0.3042, 0.8252, 0.0008], ["S", 0.3047, 0.8266, 0.1125], ["Mo", 0.8044, 0.4925, 0.0573], ["S", 0.4719, 0.1599, 0.0003], ["S", 0.4726, 0.1574, 0.1118], ["Mo", 0.9714, 0.8257, 0.0571], ["S", 0.6377, 0.493, 0.0023], ["S", 0.6373, 0.4918, 0.1135], ["Mo", 0.9714, 0.3259, 0.0564], ["S", 0.6378, 0.9918, 0.0005], ["S", 0.638, 0.9929, 0.1125], ["Zn", 0.2373, 0.681, 0.5295], ["Zn", 0.5028, 0.901, 0.8029], ["O", 0.8015, 0.3581, 0.5494], ["Ga", 0.6655, 0.6175, 0.4913], ["O", 0.5362, 0.8011, 0.2603], ["O", 0.0652, 0.3999, 0.6634], ["O", 0.9005, 0.0518, 0.481], ["O", 0.2094, 0.0122, 0.4787], ["O", 0.2709, 0.5105, 0.2955], ["O", 0.7852, 0.783, 0.8122], ["Ga", 0.1384, 0.5336, 0.7229], ["Ga", 0.7759, 0.4713, 0.5939], ["O", 0.052, 0.4765, 0.387], ["Zn", 0.1516, 0.1035, 0.7158], ["Ga", 0.3397, 0.1689, 0.5086], ["O", 0.6945, 0.0013, 0.7893], ["Zn", 0.4319, 0.4207, 0.5721], ["Zn", 0.1478, 0.6231, 0.4334], ["Ga", 0.8684, 0.3459, 0.6831], ["O", 0.0581, 0.5955, 0.4946], ["O", 0.9534, 0.8366, 0.6341], ["Ga", 0.1505, 0.2634, 0.8001], ["O", 0.479, 0.7601, 0.8497], ["Zn", 0.919, 0.6385, 0.502], ["Zn", 0.5346, 0.1684, 0.3535], ["Zn", 0.2376, 0.9838, 0.4121], ["Ga", 0.0746, 0.1747, 0.3928], ["O", 0.7949, 0.1389, 0.6831], ["Ga", 0.5547, 0.6388, 0.379], ["O", 0.475, 0.9211, 0.7063], ["Ga", 0.7661, 0.4455, 0.8448], ["O", 0.5877, 0.4016, 0.6082], ["O", 0.946, 0.1862, 0.5959], ["Zn", 0.4786, 0.3084, 0.7885], ["O", 0.2083, 0.8768, 0.6108], ["O", 0.7534, 0.6319, 0.7124], ["Ga", 0.3598, 0.4448, 0.7349], ["Zn", 0.5559, 0.7631, 0.5744], ["O", 0.8732, 0.6477, 0.5694], ["O", 0.5144, 0.6383, 0.755], ["Zn", 0.0066, 0.951, 0.4744], ["O", 0.6564, 0.4777, 0.8023], ["Zn", 0.6355, 0.4361, 0.6878], ["Zn", 0.4942, 0.9475, 0.272], ["O", 0.9612, 0.549, 0.8404], ["O", 0.7415, 0.2885, 0.3482], ["O", 0.18, 0.5549, 0.7895], ["Ga", 0.9667, 0.9067, 0.7971], ["Zn", 0.7892, 0.004, 0.7343], ["Ga", 0.4271, 0.611, 0.2558], ["Zn", 0.4837, 0.9932, 0.4924], ["O", 0.9424, 0.9484, 0.7327], ["O", 0.4963, 0.4653, 0.3527], ["Ga", 0.2581, 0.0114, 0.8016], ["Zn", 0.3092, 0.3233, 0.2027], ["O", 0.1608, 0.212, 0.3313], ["O", 0.3168, 0.8579, 0.7894], ["O", 0.5955, 0.6712, 0.4422], ["O", 0.1183, 0.0853, 0.809], ["O", 0.431, 0.8348, 0.5324], ["O", 0.1418, 0.5857, 0.5875], ["Zn", 0.5096, 0.2017, 0.6002], ["O", 0.4921, 0.9792, 0.3398], ["Zn", 0.6256, 0.4712, 0.3036], ["O", 0.3139, 0.564, 0.6972], ["Zn", 0.7649, 0.063, 0.4426], ["Ga", 0.881, 0.3163, 0.3912], ["O", 0.4156, 0.1503, 0.8254], ["O", 0.3215, 0.5078, 0.2055], ["O", 0.5508, 0.0624, 0.6172], ["O", 0.6881, 0.4449, 0.9029], ["Ga", 0.8432, 0.8072, 0.6858], ["O", 0.1071, 0.5774, 0.23], ["O", 0.5932, 0.5912, 0.2563], ["O", 0.7768, 0.9965, 0.8884], ["O", 0.8829, 0.4994, 0.6468], ["O", 0.9497, 0.4246, 0.741], ["O", 0.2556, 0.0132, 0.7318], ["O", 0.2619, 0.82, 0.4135], ["Zn", 0.7106, 0.8376, 0.2827], ["O", 0.1693, 0.2849, 0.7328], ["Ga", 0.6026, 0.0934, 0.6818], ["O", 0.4649, 0.2529, 0.3009], ["O", 0.9566, 0.2986, 0.2803], ["Zn", 0.0506, 0.6922, 0.6336], ["Ga", 0.3516, 0.2766, 0.3463], ["O", 0.4619, 0.3609, 0.7216], ["Ga", 0.2566, 0.5583, 0.6305], ["O", 0.2995, 0.857, 0.239], ["Zn", 0.1317, 0.6996, 0.8143], ["O", 0.0369, 0.9997, 0.5538], ["Ga", 0.8735, 0.8201, 0.5704], ["Ga", 0.1424, 0.434, 0.2432], ["Ga", 0.4291, 0.8522, 0.3869], ["O", 0.7784, 0.2534, 0.4484], ["O", 0.0429, 0.99, 0.4012], ["O", 0.2768, 0.4109, 0.608], ["O", 0.7273, 0.4133, 0.2608], ["O", 0.0866, 0.8458, 0.8141], ["Ga", 0.7021, 0.3205, 0.4916], ["O", 0.8521, 0.7731, 0.4977], ["Ga", 0.2899, 0.8687, 0.723], ["O", 0.0859, 0.3211, 0.516], ["O", 0.3773, 0.1636, 0.3891], ["Ga", 0.5466, 0.2557, 0.2412], ["O", 0.7076, 0.8624, 0.6788], ["O", 0.3298, 0.1581, 0.5752], ["Zn", 0.0051, 0.4264, 0.545], ["O", 0.7515, 0.8903, 0.5761], ["O", 0.6315, 0.6471, 0.9051], ["Ga", 0.1077, 0.2714, 0.6353], ["O", 0.4412, 0.2686, 0.1968], ["O", 0.6691, 0.2799, 0.6906], ["O", 0.6235, 0.1401, 0.2519], ["Zn", 0.3835, 0.8818, 0.606], ["Ga", 0.9653, 0.4035, 0.8067], ["O", 0.0042, 0.2678, 0.8272], ["Zn", 0.7969, 0.1321, 0.8407], ["O", 0.2179, 0.3435, 0.4141], ["O", 0.3657, 0.3463, 0.5036], ["O", 0.5173, 0.1755, 0.5032], ["Zn", 0.4825, 0.7357, 0.4737], ["Zn", 0.3685, 0.5961, 0.816], ["Ga", 0.0208, 0.1655, 0.2821], ["Ga", 0.7849, 0.2886, 0.2838], ["O", 0.8992, 0.1537, 0.386], ["Ga", 0.2446, 0.4001, 0.4781], ["O", 0.4085, 0.6771, 0.376], ["Zn", 0.2263, 0.4933, 0.362], ["Ga", 0.1604, 0.0148, 0.6045], ["O", 0.1611, 0.7016, 0.6954], ["O", 0.7224, 0.4911, 0.477], ["O", 0.7716, 0.2881, 0.8267], ["O", 0.8989, 0.9812, 0.2936], ["Zn", 0.8925, 0.9022, 0.3581], ["O", 0.3359, 0.4067, 0.8058], ["Ga", 0.6751, 0.6326, 0.7719], ["O", 0.5528, 0.6083, 0.541], ["O", 0.1355, 0.1253, 0.6486], ["O", 0.715, 0.7499, 0.3443], ["O", 0.5589, 0.9275, 0.4407], ["Zn", 0.6696, 0.81, 0.8605], ["Zn", 0.7909, 0.0206, 0.6281], ["O", 0.2911, 0.5865, 0.4757], ["Zn", 0.5052, 0.751, 0.6962], ["Ga", 0.9789, 0.1349, 0.5375], ["O", 0.1224, 0.2534, 0.2286], ["O", 0.4252, 0.7331, 0.6244], ["H", 0.0217, 0.5554, 0.2136], ["H", 0.2315, 0.7537, 0.238], ["H", 0.6101, 0.5686, 0.2244], ["H", 0.301, 0.8882, 0.2066], ["H", 0.6008, 0.357, 0.9053], ["H", 0.5358, 0.6059, 0.9161], ["H", 0.8567, 0.0216, 0.9085], ["H", 0.6536, 0.5681, 0.9027]]}, "definitions": "The barrier for holes is the channel's valence edge less the insulator's, and that for electrons is the insulator's conduction edge less the channel's. By our own rule, the glass's valence edge passes over one filled level for every 20 anions, which in oxides usually puts it 0.2 to 0.7 eV under the highest, and with nitrogen can put it further. Its conduction edge passes over up to as many empty levels that are spread over fewer than ten atoms.", "run_times": ["r²SCAN and HSE06 on the channel in our DFT code, 2 runs (3 to 12 atoms): 8 to 30 s each on 16 vCPUs (AMD EPYC, Intel Xeon).", "melt, quench and vibrations of the glass with PET-MAD, 6 runs (135 atoms): 3,164 to 4,138 s each on 4 vCPUs (AMD EPYC).", "r²SCAN relaxation of the glass in our DFT code, 6 runs (135 atoms): 243 to 547 s each on 16 vCPUs (AMD EPYC, Intel Xeon).", "levels of the glass in our DFT code, once with HSE06 and twice with dielectric-dependent PBE0, 6 runs (135 atoms): 527 to 1,126 s each on 16 vCPUs (AMD EPYC, Intel Xeon).", "melt and quench of the film with PET-MAD, 16 runs (156 atoms): 2,494 to 3,147 s each on 4 vCPUs (AMD EPYC, Intel Xeon).", "relaxation of the sheet on the film with PET-MAD and D3, 16 runs (192 atoms): 494 to 1,355 s each on 4 vCPUs (AMD EPYC, Intel Xeon).", "r²SCAN+rVV10 relaxation of the stack in our DFT code, 16 runs (192 atoms): 72 to 145 s each on 16 vCPUs (AMD EPYC, Intel Xeon)."]}